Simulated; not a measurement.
{"formula": "ZnIn2TiO6", "space_group": "R3", "property": "second-order optical susceptibility", "method": {"name": "r²SCAN perturbation theory to third order, for the electrons at low frequency with the ions held", "program": "The DFT code, with our own scripts for the figures over directions", "known_error": "In our tests on 17 crystals with gaps over 1.5 eV in r²SCAN, a main entry was typically 15% from the one measured with infrared light and at worst 3 times it, in NaNO₂, and small entries were far rougher."}, "notes": ["The response has local fields but no excitons, and keeps r²SCAN's own gap, which is about 2.9 eV on its k-mesh, though a mesh can miss the band edges.", "d is half of χ⁽²⁾, in Voigt's notation with x along a and z along c. Symmetry, and Kleinman's at low frequency, gives the entries that aren't listed, and all change sign in the inverted crystal.", "A powder's d is Kurtz and Perry's root mean square over orientations, which ignores phase matching. The largest d is a size, without its sign.", "r²SCAN can make the gap of an oxide of Zn far too narrow and the electrons' response too large, as in our tests it made ZnO's d₃₃ three times what Zu et al. (arXiv:2304.14532) measured.", "The remaining notes are on the crystal's structure and ground state.", "The gap in r²SCAN is typically 20 to 30% too narrow, by our tests."], "caution": "The crystal's structure or ground state is in some doubt; see the notes after the results.", "structure": {"cell": {"a": 5.313, "c": 14.198}, "sites": [["Zn", "3a", 0, 0, 0], ["In", "3a", 0, 0, 0.2727], ["In", "3a", 0, 0, 0.7727], ["Ti", "3a", 0, 0, 0.4857], ["O", "9b", 0, 0.3687, 0.2114], ["O", "9b", 0.0511, 0.6822, 0.0506]], "relaxed_in": "r²SCAN", "starting_structure": "a calculated one from the Alexandria database"}, "values": {"powder_d_pm_per_V": 5.07, "largest_d_with_pump_and_harmonic_polarised_alike_pm_per_V": 7.28, "light_polarised_for_that_d": "at θ = 68° from z and φ = −53° from x", "d_pm_per_V": {"d11": 5.24, "d33": -2.87, "d31": -2.72, "d22": -2.1}, "refractive_indices_for_light_polarised": {"across c": 2.236, "along c": 2.119}, "miller_ratio_pm_per_V": 0.09}, "ground_state": {"method": "r²SCAN", "program": "dft", "energy_above_hull_meV_per_atom": 49, "magnetic_order": "none"}, "notes_on_the_results": {"notes": ["Miller's ratio is the powder's d over the cube of the mean linear susceptibility. The run bounds its own numerical error at 0.01 pm/V in an entry of d.", "The remaining notes are on the crystal's structure and ground state.", "The crystal's relaxation moved far from the starting structure."]}, "run_times": {"this_property": ["r²SCAN DFPT Raman tensors and χ⁽²⁾ with their ground state (10 atoms, 3×3×3 k-mesh, 4×4×4 k-mesh for the density and further k-points of its own for the field's response): 31 s on 16 vCPUs (AMD EPYC)."]}}